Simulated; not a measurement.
{"formula": "Ba2Sn3O8", "space_group": "C2/m", "property": "point defect", "of": {"defect": "Al on Sn's site", "site": ["Sn", "2a", 0, 0, 0]}, "method": {"name": "r²SCAN supercell at one k-point, searched from several starting structures in PBEsol, relaxed in VASP, given its energies by single points in our DFT code, corrected for its size, and set against HSE06's band edges", "program": "VASP 6.6.1 for the supercells' structures, with our DFT code for their energies, our DFT code for the band edges and the permittivity, and pydefect 0.10.1 for the correction", "known_error": "Twenty-four acceptors' levels were 0.26 eV from measured ones on average, and mostly too deep, and localised holes were up to 0.8 eV too deep; formation energies were 0.5 eV off for Schottky and Frenkel pairs, nearly all in halides, and a like calculation of neutral oxygen vacancies was 0.8 eV off. All those tests but the oxygen vacancies' had VASP's energies for the supercells, and not our DFT code's. The cells weren't relaxed again in our DFT code, which would usually change the energies only slightly. A capture's relaxation and emission peak are more sensitive to that."}, "notes": ["This Al has no valence electron left to give once the defect's charge is −1, so at +1 the further holes are on the host's atoms. Only the nearest neighbours are listed, so longer bonds may be left out. HSE06 often makes so wide a gap too narrow, by a few tenths of an eV or, in the widest, by over 2 eV, so levels may lie further from one edge or both than is given, and one just inside the true gap may be missed. The edges' error also passes into the formation energies of charged states, and of those with a shallow or localised carrier.", "The remaining notes are on the crystal's structure and ground state.", "The gap in r²SCAN is typically 20 to 30% too narrow, by our tests."], "caution": "Some of these results are doubtful; see the notes after them.", "values": {"host_band_gap_eV": 3.87, "stable_charges": [1, 0, -1], "transition_levels": [{"charges": "+1/0", "above_valence_band_eV": null, "below_conduction_band_eV": null}, {"charges": "0/-1", "above_valence_band_eV": 1.77, "below_conduction_band_eV": 2.09, "kind": "hole localised at the defect"}], "formation_energy_with_fermi_level_at_valence_band_top_eV": {"+1": null, "0": 1.8, "-1": 3.57}, "formation_energy_with_fermi_level_in_mid_gap_eV": 1.64, "growth_for_these_energies": {"favours_the_defect": "most", "chemical_potentials_from_elements_at_0_K_eV": {"Al": -6.66, "Sn": -3.41}, "in_equilibrium_with": ["the phases into which the crystal would decompose, in its place", "O₂ gas at 1000 K and 1 bar", "solid SnO₂ from the Materials Project", "solid BaSnO₃ from the Materials Project", "solid Ba₇Al₆₄O₁₀₃ from the Materials Project"]}, "unpaired_electrons": {"+1": null, "0": 1, "-1": 0}, "capture_of_a_carrier": {"charge_before": 0, "captures": "electron", "zero_phonon_line_eV": 2.09, "relaxation_energy_eV": 1.24, "mean_phonon_energy_meV": 61, "huang_rhys_factor": 20.4, "classical_barrier_to_nonradiative_capture_eV": 0.15, "emission_peak_if_radiative_eV": 0.85, "emission_width_at_300_K_eV": 0.71}}, "structure": {"cell": {"a": 12.628, "b": 6.49, "c": 5.475, "beta": 110.01}, "sites": [["Ba", "4i", 0.2822, 0, 0.832], ["Sn", "2a", 0, 0, 0], ["Sn", "4h", 0, 0.2594, 0.5], ["O", "4i", 0.0914, 0, 0.4031], ["O", "4i", 0.3966, 0, 0.5215], ["O", "8j", 0.0929, 0.2169, 0.8853]], "relaxed_in": "r²SCAN", "starting_structure": "a calculated one, made by putting other elements into a structure from the Materials Project or the Crystallography Open Database and relaxing it with the learned potential PET-OMat"}, "ground_state": {"method": "r²SCAN", "program": "our DFT code", "energy_above_hull_meV_per_atom": 46, "magnetic_order": "none"}, "notes_on_the_results": {"notes": ["Charges from +1 to −1 were calculated, in a supercell of 65 atoms whose images lie 10.2 Å apart. There, at one mean-value k-point, away from Γ, VASP relaxed ten defect structures with PBEsol, and then, with r²SCAN, the best at each charge that the defect held. A relaxation stops, often at its first step in the second functional, once it is predicted to gain under 4 meV more in the first or 8 meV in the second, and that gain is counted. One that runs out of steps may have up to 50 meV left. The size correction (after Kumagai and Oba) uses a static permittivity of 9.3 to 10.4 by axis. Of two sites it is on the one that is lowest at a charge of −1, by 0.12 eV in PBEsol. Its other charges were started only there, and on another site its levels may differ.", "Aligned by the mean electrostatic potential, HSE06's valence-band top lies 0.79 eV below r²SCAN's, and its conduction-band bottom 0.24 eV above r²SCAN's, whose gap is 2.83 eV with the supercell's settings. These values leave out spin–orbit coupling, which hardly changes the ground state's gap. Unless it is said below, a deep level stays put while those edges move, so its depth changes by that edge's shift.", "The formation energies and levels are from single points in our DFT code with r²SCAN, at the same k-point, on the structures that VASP relaxed: the perfect cell's and the defect's at charges of +1, 0 and −1, and also as the trapped hole distorts it. The elements' energies are our DFT code's too, as the chemical potentials are. The structures, the spins, the orbitals that decide which states count and the relaxation that follows a capture are VASP's. So are r²SCAN's own gap and band edges above, and the energy by which the perfect crystal traps a carrier, which therefore compares only roughly with the energies here.", "The level (+1/0) isn't settled, since if the localised hole comes out too deep, it comes out too near the valence band. At the level (0/−1) the hole is localised on a pair of O that were 2.67 Å apart. Its energy is taken from the orbital that it empties, in the distorted cell with that orbital filled, since r²SCAN would spread it out, and moves with the valence-band top from r²SCAN to HSE06.", "At a charge of −1, it has 6 O at 1.93 to 2.02 Å, where Sn had 6 O at 2.06 to 2.11 Å. At a charge of +1, it has 6 O at 1.79 to 2.01 Å, where Sn had 6 O at 2.06 to 2.11 Å, and lies 0.3 Å off the site, and two O have formed a bond of 1.52 Å. At a charge of 0 the defect has the localised hole. It is shared by two O, which close from 2.67 to 2.30 Å and hold 45% of its orbital each.", "These energies put the crystal 46 meV per atom above its competing phases of other formulas, so it is taken as level with them, which narrows the chemical potentials' range or fixes them.", "At a charge of 0 the defect can capture an electron from the conduction-band bottom, which frees 2.09 eV. The atoms then move, by 3.0 amu^½ Å in mass-weighted distance, and give 1.24 eV to phonons, so the emission peaks at 0.85 eV. Of that relaxation, 0.33 eV is the correction for the cell's size, mostly for the ions' polarisation beyond it. The motion and its forces are only those within the cell. By the forces that set off that motion, the phonons' mean energy is 61 meV, and so the Huang–Rhys factor is 20. That makes the band 0.64 eV wide at half its height in the cold, and 0.71 eV at 300 K. The two states' parabolas cross 0.15 eV up, which is the classical barrier to capture without light. Any error in HSE06's gap passes into these energies. Stiff modes rule the phonons' mean energy, so the Huang–Rhys factor is a lower bound. In our tests in GaN, this method's emission peaks were 0.15 to 0.9 eV too low.", "By this method a hole also traps itself in the perfect crystal, by 0.63 eV, so no more than the rest of its depth binds it to the defect.", "O₂ is taken as no richer than at 1000 K and 1 bar, and all else is at 0 K. With the Fermi level less than 0.29 eV below the conduction-band bottom its energy is below zero, so it would form until it had pushed the Fermi level back.", "With two or more holes, this defect may have a lower structure than the search found, since two O atoms can then bond, and not every pair was tried. So the values that this is likeliest to change aren't given, and the others are for the structures that were found."]}, "run_times": {"this_property": ["Our DFT code, r²SCAN single point, 6 runs: from 6 s (13 atoms, 48 k-points) to 2.0 min (65 atoms, 1 k-point, spin-polarised) on 4 vCPUs, summing to 6.4 min.", "Our DFT code, HSE06 single point with band energies (13 atoms, 48 k-points, bands at 3 k-points): 82 s on 16 vCPUs (AMD EPYC).", "Our DFT code, r²SCAN single point with band energies, 2 runs (13 atoms, 100 k-points): 12 s (bands at 15 k-points) and 16 s (bands at 4 k-points) on 4 vCPUs.", "Our DFT code, r²SCAN DFPT Γ-point phonons, permittivity and Born charges with their ground state (13 atoms, 48 k-points, further k-points of its own for the field's response): 29 s on 16 vCPUs (AMD EPYC).", "pydefect, finite-size charge corrections, 16 runs: 2 to 3 s each on 4 vCPUs (AMD EPYC), summing to 36 s.", "Its runs, timed or not, include those on the perfect crystal, and any on an element, but not those behind its hull of competing phases."]}}